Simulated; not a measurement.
{"formula": "Zr3Co2Zn9", "space_group": "Immm", "property": "relaxed structure and formation energy", "method": {"name": "r²SCAN", "program": "dft", "known_error": "On magnetic metals in our tests, it missed measured formation enthalpies by 0.08 eV per atom and volumes by 2% on average. Its competing phases and elements may have used any of our builds. Put on one zero, their energies agreed within 0.13 meV per atom in nine of ten, but about one magnetic run in fifty ended in another state."}, "notes": ["A learned potential took the relaxation's first steps, and DFT finished it. No distortion of lower symmetry was looked for, except any that an order of spins or orbitals brings, so the crystal may be unstable against one.", "The hull is built from a list of measured and predicted phases of these elements, in the same method. Most of those were relaxed by a learned potential and then loosely by DFT, which in a few left the potential's cell as it was.", "In our tests the cohesive energies of 22 transition metals missed by 0.4 eV per atom on average, and a compound carries its elements' errors in proportion.", "The states at the Fermi level are averaged over about 0.1 eV.", "A label such as Zr1 counts that element's sites, in the structure's order.", "The formation energy is relative to ω-Zr (lower in r²SCAN than its usual form), ferromagnetic fcc Co (lower in r²SCAN than its usual form) and hcp Zn.", "Our list of phases has no other structure of this formula, so none was compared.", "r²SCAN puts the magnetic metals Cr, Fe and Co too low in energy beside many of their compounds, so one that has been made can seem unstable, most of all where that element is among its competing phases. In our tests, the formation energies of CoSb, Co₂P, Zr₂Co, HfCo₂, FeGe, FeSi and Cr₃Si lay about 0.1 to 0.2 eV per atom above measured ones, but those of Pt's alloys with Cr or Fe (CrPt₃, FePt, FePt₃ and Fe₃Pt) lay about as far below.", "r²SCAN can give a metal moments that are too large, or that the real one lacks, and can choose the wrong order."], "caution": "Some of these results are doubtful; see the notes after them.", "structure": {"cell": {"a": 4.192, "b": 9.001, "c": 11.342}, "sites": [["Zr", "2a", 0, 0, 0], ["Zr", "4i", 0, 0, 0.3022], ["Co", "4h", 0, 0.1582, 0.5], ["Zn", "2d", 0.5, 0, 0.5], ["Zn", "8l", 0, 0.2771, 0.1313], ["Zn", "8l", 0, 0.3649, 0.3532]], "relaxed_in": "r²SCAN", "before_relaxation": {"source": "a calculated one from the Alexandria database", "space_group": "Immm", "cell": {"a": 4.241, "b": 9.118, "c": 11.314}, "sites": [["Zr", "2a", 0, 0, 0], ["Zr", "4i", 0, 0, 0.3036], ["Co", "4h", 0, 0.155, 0.5], ["Zn", "2d", 0.5, 0, 0.5], ["Zn", "8l", 0, 0.2774, 0.1316], ["Zn", "8l", 0, 0.366, 0.3559]]}}, "values": {"formation_energy_eV_per_atom": -0.229, "energy_above_hull_meV_per_atom": 50, "cohesive_energy_eV_per_atom": 3.07, "band_gap_eV": 0.0, "states_at_fermi_level_per_eV_per_atom": 0.49, "unenhanced_sommerfeld_coefficient_mJ_per_K2_per_mol_of_atoms": 1.16, "density_g_per_cm3": 7.6, "volume_Å3_per_atom": 15.29, "magnetic_order": "ferromagnetic", "kind_of_order_is_decided_in_this_method": false, "net_moment_μB_per_formula_unit": 2.1, "dimensions_of_bonding": 3, "is_polar": false, "nearest_neighbours_Å": {"Zn–Zn": 2.43, "Co–Zn": 2.5, "Zr–Co": 2.66, "Zr–Zn": 2.91}, "neighbours": {"Zr1": "12 Zn (4 at 2.91 and 8 at 2.94 Å) and 2 Zr at 3.43 Å", "Zr2": "2 Co at 2.66 Å (65° apart), 14 Zn at 3.00 to 3.33 Å and 1 Zr at 3.43 Å", "Co": "8 Zn (2 at 2.50, 2 at 2.53 and 4 at 2.64 Å), 2 Zr at 2.66 Å and 1 Co at 2.85 Å", "Zn1": "4 Zn at 2.50 Å, 4 Co at 2.53 Å and 4 Zr at 3.07 Å", "Zn2": "5 Zn (4 at 2.46 to 2.64 and 1 at 2.98 Å), 2 Co at 2.64 Å and 4 Zr (1 at 2.91, 2 at 3.00 and 1 at 3.16 Å)", "Zn3": "4 Zn (1 at 2.43, 2 at 2.46 and 1 at 2.64 Å), 1 Co at 2.50 Å and 4 Zr (2 at 2.94 and 2 at 3.00 Å)"}, "lowest_mixture_of_other_formulas": [{"formula": "ZrZn3", "space_group": "P6_3/mmc", "share_of_atoms": 0.697, "formation_energy_eV_per_atom": -0.322, "structure_is_from": "the Materials Project"}, {"formula": "Zr6Co23", "space_group": "Fm-3m", "share_of_atoms": 0.165, "formation_energy_eV_per_atom": -0.195, "structure_is_from": "the Materials Project"}, {"formula": "ZrCo2Zn20", "space_group": "Fd-3m", "share_of_atoms": 0.139, "formation_energy_eV_per_atom": -0.161, "structure_is_from": "the Materials Project"}], "energy_above_that_mixture_meV_per_atom": 50}, "notes_on_the_results": {"notes": ["The magnetic order is undecided, since the lowest states are too close to rank with confidence."]}, "run_times": {"relaxation_and_ground_state": ["The learned potential PET-OMat, first guess at the structure, which DFT may not use (14 atoms): 8 s on 4 vCPUs (AMD EPYC).", "r²SCAN single point, 4 runs (14 atoms): from 21 s (160 k-points, light settings) to 56 s (160 k-points, spin-polarised, light settings) on 4 vCPUs (Intel Xeon), summing to 2.3 min.", "r²SCAN single point, 15 runs (spin-polarised): from 9 s (14 atoms, 180 k-points, light settings) to 3.4 min (56 atoms, 48 k-points, light settings) on 16 vCPUs, summing to 15 min.", "r²SCAN relaxation, 2 runs (spin-polarised): 51 s (28 atoms, 96 k-points, 6 steps) and 67 s (14 atoms, 192 k-points, 8 steps) on 16 vCPUs (Intel Xeon).", "r²SCAN single point with band energies (14 atoms, 576 k-points, bands at 193 k-points, spin-polarised): 70 s on 16 vCPUs (Intel Xeon).", "Together these used 4.9 vCPU-hours."]}}